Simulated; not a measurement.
{"material": "amorphous Ta₀.₆P₀.₄O₂.₅ on Si", "family": "amorphous insulators on silicon, germanium and other cubic channels", "design": {"channel": "Si", "host": "Ta", "guest": "P", "share": 0.4, "nitrogen": 0}, "what": "one periodic stack of amorphous Ta₀.₆P₀.₄O₂.₅ and Si(001), with two interfaces", "formula": "Ta19O96P13Si88", "method": "A stack is periodic, with two abrupt interfaces on Si(001), and has no native oxide, interlayer, hydrogen or fixed charge. The insulator has just enough extra anions to take the electrons of the faces' cut bonds. The insulator was melted and quenched between the faces by the learned potential PET-MAD, with every mass set to 25 u, under restraints that keep the channel whole, its back bonds free of anions, the anions apart and the film unpolarised. Then r²SCAN relaxed it for up to about eight steps at one k-point, with the channel's inner planes held, and lined up the two sides by the potentials at their atoms. The insulator's edges are medians over 6 cells of the glass alone, which PET-MAD quenched and r²SCAN relaxed. They are from PBE0 with 1/ε∞ of exact exchange, in one snapshot of PET-MAD's zero-point and 300 K vibrations. The channel's edges are HSE06's at r²SCAN's lattice, with the valence edge raised as spin–orbit coupling raises r²SCAN's. The code is our DFT code, but for the channel's lattice and spin–orbit shift and the glass's ε∞, which are VASP's.", "check_against_measurements": {"summary": "This method failed its check, against internal photoemission from one group on 12 channels and photoemission from seven groups on silicon. Between channels, a change in the insulator's conduction edge over the channel's valence edge was 0.68 eV off (root mean square), where 0.5 was allowed and predicting no change gives 0.70. A change of insulator was 0.69 eV off for electrons, against 0.64, and 0.87 for holes, against 0.92. Without silica, both were about twice as far off as predicting no change. Against internal photoemission, the conduction edges of insulators other than silica lay 0.5 eV too low on silicon, on average, and 0.5 eV too high on germanium. Barriers for holes were 0.7 eV too high on average, and Al₂O₃'s and HfO₂'s on silicon 0.9 to 2.3 eV too high. Nine of the alloy channels weren't compared, SiGe among them. The channel's gap, which the barrier for electrons subtracts, is unchecked, as are the density, the permittivity and the bonds.", "properties": {}}, "caveats": ["The potential feels no long-range field, and it sets where the ions near the interface end up, and so the interface's dipole. Melting eight pairs again in r²SCAN moved their mean barriers by up to 0.7 eV, and the standard errors leave that out.", "A stack has a gap if r²SCAN gives it over 0.3 eV at its one k-point. The others are averaged in, and the mean is unsound if they are the majority.", "By our own rule, a cell is partly crystallised if its cations' strongest Bragg peak is over half a perfect crystal's. Glassy ones have 0.15 to 0.4 of it, and some lie between.", "The hybrid's gaps of these glasses can miss those of real films by about 2 eV either way. Silica's is 9.9 eV against a measured 8.9 (Afanas'ev and Stesmans, 2000)."], "against_photoemission": "This very pair wasn't compared. In the check's Ta₂O₅ on Si, the barrier for holes is 0.53 eV above one group's measured value. This design may miss by another amount.", "this_stack": {"electron_barrier_ev": 1.188, "hole_barrier_ev": 4.003, "r2scan_gap_at_one_k_point_ev": 0.087}, "mean_of_all_stacks": {"electron_barrier_ev": 1.195, "hole_barrier_ev": 3.993, "percent_with_a_gap": 60.0}, "partly_crystallised": false, "strongest_bragg_peak_of_the_cations": 0.252, "mean_atom_of_the_channel_faces": {"bonds_to_insulator_anions": 2.188, "bonds_to_insulator_cations": 0.062, "bonds_along_the_face": 0.0, "share_with_under_four_bonds": 0.0}, "largest_force_left_ev_angstrom": 0.047, "quench_ps": 13.8, "structure_from_learned_potential": {"lattice_angstrom": [[10.88, 0.0, 0.0], [0.0, 10.88, 0.0], [0.0, 0.0, 32.476]], "sites_fractional": [["Si", 0.0097, 0.9992, 0.4262], ["Si", 0.2918, 0.3003, 0.4245], ["Si", 0.9828, 0.5033, 0.4227], ["Si", 0.269, 0.8034, 0.4205], ["Si", 0.497, 0.0062, 0.4271], ["Si", 0.7204, 0.2186, 0.424], ["Si", 0.4938, 0.5002, 0.4109], ["Si", 0.6959, 0.7004, 0.4188], ["Si", 0.1254, 0.3815, 0.3825], ["Si", 0.3754, 0.1334, 0.3825], ["Si", 0.1231, 0.8823, 0.3726], ["Si", 0.3616, 0.6369, 0.3783], ["Si", 0.6262, 0.3654, 0.3765], ["Si", 0.8746, 0.1179, 0.3812], ["Si", 0.6137, 0.8727, 0.3817], ["Si", 0.857, 0.6158, 0.377], ["Si", 0.0011, 0.2488, 0.3389], ["Si", 0.2538, 0.0082, 0.3357], ["Si", 0.995, 0.7456, 0.3364], ["Si", 0.2444, 0.5028, 0.3365], ["Si", 0.4977, 0.2455, 0.3354], ["Si", 0.7481, 0.9946, 0.3381], ["Si", 0.4962, 0.7517, 0.3359], ["Si", 0.7447, 0.4921, 0.3336], ["Si", 0.125, 0.125, 0.2931], ["Si", 0.375, 0.375, 0.2931], ["Si", 0.125, 0.625, 0.2931], ["Si", 0.375, 0.875, 0.2931], ["Si", 0.625, 0.125, 0.2931], ["Si", 0.875, 0.375, 0.2931], ["Si", 0.625, 0.625, 0.2931], ["Si", 0.875, 0.875, 0.2931], ["Si", 0.0, 0.0, 0.2513], ["Si", 0.25, 0.25, 0.2513], ["Si", 0.0, 0.5, 0.2513], ["Si", 0.25, 0.75, 0.2513], ["Si", 0.5, 0.0, 0.2513], ["Si", 0.75, 0.25, 0.2513], ["Si", 0.5, 0.5, 0.2513], ["Si", 0.75, 0.75, 0.2513], ["Si", 0.125, 0.375, 0.2094], ["Si", 0.375, 0.125, 0.2094], ["Si", 0.125, 0.875, 0.2094], ["Si", 0.375, 0.625, 0.2094], ["Si", 0.625, 0.375, 0.2094], ["Si", 0.875, 0.125, 0.2094], ["Si", 0.625, 0.875, 0.2094], ["Si", 0.875, 0.625, 0.2094], ["Si", 0.0, 0.25, 0.1675], ["Si", 0.25, 0.0, 0.1675], ["Si", 0.0, 0.75, 0.1675], ["Si", 0.25, 0.5, 0.1675], ["Si", 0.5, 0.25, 0.1675], ["Si", 0.75, 0.0, 0.1675], ["Si", 0.5, 0.75, 0.1675], ["Si", 0.75, 0.5, 0.1675], ["Si", 0.125, 0.125, 0.1256], ["Si", 0.375, 0.375, 0.1256], ["Si", 0.125, 0.625, 0.1256], ["Si", 0.375, 0.875, 0.1256], ["Si", 0.625, 0.125, 0.1256], ["Si", 0.875, 0.375, 0.1256], ["Si", 0.625, 0.625, 0.1256], ["Si", 0.875, 0.875, 0.1256], ["Si", 0.994, 0.0037, 0.0864], ["Si", 0.2519, 0.2557, 0.0829], ["Si", 0.0022, 0.4939, 0.0823], ["Si", 0.2548, 0.7452, 0.0869], ["Si", 0.5004, 0.0042, 0.085], ["Si", 0.7556, 0.2479, 0.0831], ["Si", 0.5008, 0.5004, 0.0813], ["Si", 0.7448, 0.7509, 0.0826], ["Si", 0.1296, 0.3708, 0.0369], ["Si", 0.3866, 0.1372, 0.0428], ["Si", 0.1249, 0.8748, 0.052], ["Si", 0.3749, 0.6336, 0.0405], ["Si", 0.6316, 0.3723, 0.0408], ["Si", 0.8772, 0.1177, 0.0405], ["Si", 0.6199, 0.8842, 0.0419], ["Si", 0.8714, 0.6201, 0.043], ["Si", 0.0422, 0.1993, 0.9987], ["Si", 0.2488, 0.0021, 0.0137], ["Si", 0.0156, 0.7428, 0.0097], ["Si", 0.224, 0.5385, 0.999], ["Si", 0.5385, 0.227, 0.9964], ["Si", 0.7354, 0.0067, 0.9901], ["Si", 0.4524, 0.8026, 0.0008], ["Si", 0.7558, 0.493, 0.9975], ["O", 0.8625, 0.1136, 0.8217], ["O", 0.7619, 0.6528, 0.6557], ["O", 0.0588, 0.2657, 0.6117], ["O", 0.9768, 0.7188, 0.5039], ["P", 0.8394, 0.7324, 0.684], ["O", 0.9557, 0.4477, 0.8104], ["O", 0.6432, 0.5098, 0.6005], ["O", 0.5704, 0.8793, 0.7422], ["P", 0.1488, 0.8256, 0.8709], ["O", 0.6182, 0.1126, 0.4271], ["O", 0.9664, 0.8227, 0.9722], ["O", 0.5913, 0.0949, 0.5472], ["O", 0.7787, 0.9818, 0.8866], ["O", 0.0212, 0.3336, 0.7061], ["Ta", 0.503, 0.3233, 0.8941], ["O", 0.9878, 0.129, 0.6822], ["O", 0.6017, 0.6883, 0.8807], ["Ta", 0.792, 0.7932, 0.5163], ["Ta", 0.2513, 0.9325, 0.5695], ["P", 0.106, 0.6856, 0.676], ["Ta", 0.939, 0.892, 0.6054], ["O", 0.7377, 0.6799, 0.5518], ["Ta", 0.892, 0.3202, 0.9166], ["O", 0.4262, 0.9342, 0.5457], ["Ta", 0.1172, 0.1398, 0.4876], ["O", 0.8583, 0.0378, 0.9614], ["O", 0.8645, 0.7965, 0.808], ["O", 0.1327, 0.4838, 0.8602], ["O", 0.0207, 0.9668, 0.7955], ["O", 0.6496, 0.2127, 0.8049], ["O", 0.0108, 0.2932, 0.8701], ["O", 0.7885, 0.2365, 0.5528], ["O", 0.6171, 0.4821, 0.7893], ["P", 0.5447, 0.4247, 0.6175], ["O", 0.5256, 0.2851, 0.726], ["Ta", 0.8183, 0.5747, 0.5977], ["O", 0.7099, 0.8792, 0.9595], ["O", 0.4748, 0.3853, 0.8358], ["O", 0.3984, 0.4053, 0.4361], ["Ta", 0.658, 0.7209, 0.9327], ["O", 0.266, 0.5298, 0.9511], ["O", 0.4577, 0.9257, 0.6784], ["P", 0.4441, 0.0368, 0.6455], ["O", 0.9275, 0.7113, 0.5996], ["O", 0.1494, 0.0939, 0.9904], ["P", 0.0456, 0.198, 0.7176], ["O", 0.8206, 0.9882, 0.7572], ["O", 0.3039, 0.3712, 0.6937], ["O", 0.9705, 0.656, 0.6905], ["O", 0.7707, 0.2292, 0.8928], ["O", 0.339, 0.6195, 0.7706], ["O", 0.977, 0.8505, 0.4434], ["O", 0.7571, 0.2729, 0.4698], ["O", 0.1811, 0.1736, 0.7265], ["Ta", 0.9484, 0.2998, 0.6482], ["O", 0.5482, 0.1629, 0.8767], ["Ta", 0.5555, 0.562, 0.84], ["O", 0.3407, 0.3793, 0.8979], ["O", 0.6566, 0.957, 0.818], ["O", 0.9625, 0.0648, 0.4716], ["P", 0.0035, 0.8086, 0.791], ["Ta", 0.3611, 0.2214, 0.7249], ["O", 0.7575, 0.7421, 0.462], ["O", 0.1482, 0.0644, 0.4341], ["O", 0.9176, 0.4791, 0.8891], ["O", 0.4979, 0.7589, 0.9558], ["P", 0.45, 0.9244, 0.7263], ["O", 0.173, 0.5713, 0.6571], ["O", 0.0397, 0.8907, 0.8947], ["O", 0.0614, 0.628, 0.4385], ["Ta", 0.8674, 0.3407, 0.5109], ["O", 0.1737, 0.6935, 0.7205], ["Ta", 0.7044, 0.1514, 0.5944], ["O", 0.1869, 0.7845, 0.467], ["P", 0.0005, 0.4266, 0.852], ["P", 0.3143, 0.6876, 0.733], ["O", 0.5062, 0.2946, 0.9531], ["Ta", 0.7095, 0.8308, 0.7809], ["O", 0.9283, 0.4427, 0.4645], ["O", 0.341, 0.9019, 0.991], ["O", 0.5694, 0.0508, 0.6273], ["O", 0.3822, 0.89, 0.4328], ["O", 0.1932, 0.0315, 0.523], ["O", 0.0068, 0.2448, 0.9525], ["O", 0.408, 0.0461, 0.7429], ["O", 0.6308, 0.1139, 0.9841], ["O", 0.3989, 0.1481, 0.6688], ["O", 0.1123, 0.6365, 0.9961], ["O", 0.7847, 0.7488, 0.7268], ["Ta", 0.8874, 0.8959, 0.9243], ["O", 0.1831, 0.7065, 0.8958], ["O", 0.2376, 0.258, 0.4697], ["O", 0.4928, 0.0255, 0.48], ["O", 0.858, 0.4728, 0.5493], ["O", 0.3909, 0.597, 0.8584], ["O", 0.6428, 0.8925, 0.5184], ["O", 0.5692, 0.2924, 0.6067], ["O", 0.8731, 0.855, 0.6639], ["O", 0.3451, 0.8305, 0.737], ["O", 0.6221, 0.7053, 0.8048], ["Ta", 0.7011, 0.0967, 0.8514], ["O", 0.9764, 0.1677, 0.7596], ["O", 0.4059, 0.4617, 0.6045], ["O", 0.8215, 0.4018, 0.9644], ["O", 0.3399, 0.9899, 0.6191], ["O", 0.3681, 0.2665, 0.7798], ["O", 0.7886, 0.2359, 0.6375], ["O", 0.9038, 0.465, 0.632], ["O", 0.6125, 0.4601, 0.888], ["O", 0.3826, 0.642, 0.6935], ["O", 0.0884, 0.967, 0.5962], ["P", 0.5364, 0.9885, 0.5228], ["O", 0.0188, 0.2624, 0.516], ["Ta", 0.3431, 0.4976, 0.6602], ["Ta", 0.2623, 0.5421, 0.8923], ["Ta", 0.5442, 0.3251, 0.7835], ["O", 0.8928, 0.8957, 0.5483], ["O", 0.2517, 0.9063, 0.8618], ["O", 0.523, 0.456, 0.6641], ["O", 0.8113, 0.0177, 0.6057], ["P", 0.914, 0.056, 0.7827], ["O", 0.8236, 0.7381, 0.9123], ["P", 0.0486, 0.7454, 0.4652], ["O", 0.2335, 0.7761, 0.5664], ["O", 0.6756, 0.5906, 0.97], ["O", 0.1143, 0.8002, 0.6524], ["O", 0.0802, 0.7673, 0.8316], ["O", 0.5933, 0.5951, 0.434]]}, "structure_after_r2scan": {"lattice_angstrom": [[10.88, 0.0, 0.0], [0.0, 10.88, 0.0], [0.0, 0.0, 32.476]], "sites_fractional": [["Si", 0.0119, 0.9987, 0.4252], ["Si", 0.2926, 0.298, 0.4224], ["Si", 0.9858, 0.5033, 0.4207], ["Si", 0.2715, 0.8033, 0.4189], ["Si", 0.5009, 0.0047, 0.4241], ["Si", 0.7227, 0.2191, 0.4216], ["Si", 0.4944, 0.4989, 0.4093], ["Si", 0.6987, 0.6973, 0.4173], ["Si", 0.1268, 0.3809, 0.3818], ["Si", 0.3756, 0.1326, 0.3816], ["Si", 0.1265, 0.8785, 0.3703], ["Si", 0.3616, 0.6373, 0.3769], ["Si", 0.6276, 0.3652, 0.3747], ["Si", 0.8782, 0.1165, 0.3794], ["Si", 0.6182, 0.87, 0.3811], ["Si", 0.858, 0.6139, 0.376], ["Si", 0.0025, 0.2491, 0.3384], ["Si", 0.2556, 0.0092, 0.3352], ["Si", 0.9937, 0.7443, 0.3359], ["Si", 0.2448, 0.5028, 0.3361], ["Si", 0.4974, 0.2448, 0.3351], ["Si", 0.7487, 0.9936, 0.3376], ["Si", 0.4974, 0.7522, 0.3356], ["Si", 0.7449, 0.4921, 0.3329], ["Si", 0.125, 0.125, 0.2931], ["Si", 0.375, 0.375, 0.2931], ["Si", 0.125, 0.625, 0.2931], ["Si", 0.375, 0.875, 0.2931], ["Si", 0.625, 0.125, 0.2931], ["Si", 0.875, 0.375, 0.2931], ["Si", 0.625, 0.625, 0.2931], ["Si", 0.875, 0.875, 0.2931], ["Si", 0.0, 0.0, 0.2513], ["Si", 0.25, 0.25, 0.2513], ["Si", 0.0, 0.5, 0.2513], ["Si", 0.25, 0.75, 0.2513], ["Si", 0.5, 0.0, 0.2513], ["Si", 0.75, 0.25, 0.2513], ["Si", 0.5, 0.5, 0.2513], ["Si", 0.75, 0.75, 0.2513], ["Si", 0.125, 0.375, 0.2094], ["Si", 0.375, 0.125, 0.2094], ["Si", 0.125, 0.875, 0.2094], ["Si", 0.375, 0.625, 0.2094], ["Si", 0.625, 0.375, 0.2094], ["Si", 0.875, 0.125, 0.2094], ["Si", 0.625, 0.875, 0.2094], ["Si", 0.875, 0.625, 0.2094], ["Si", 0.0, 0.25, 0.1675], ["Si", 0.25, 0.0, 0.1675], ["Si", 0.0, 0.75, 0.1675], ["Si", 0.25, 0.5, 0.1675], ["Si", 0.5, 0.25, 0.1675], ["Si", 0.75, 0.0, 0.1675], ["Si", 0.5, 0.75, 0.1675], ["Si", 0.75, 0.5, 0.1675], ["Si", 0.125, 0.125, 0.1256], ["Si", 0.375, 0.375, 0.1256], ["Si", 0.125, 0.625, 0.1256], ["Si", 0.375, 0.875, 0.1256], ["Si", 0.625, 0.125, 0.1256], ["Si", 0.875, 0.375, 0.1256], ["Si", 0.625, 0.625, 0.1256], ["Si", 0.875, 0.875, 0.1256], ["Si", 0.9949, 0.0029, 0.0858], ["Si", 0.2535, 0.2545, 0.0826], ["Si", 0.0029, 0.4931, 0.0821], ["Si", 0.2543, 0.7459, 0.0867], ["Si", 0.5021, 0.0023, 0.0845], ["Si", 0.7564, 0.2472, 0.0823], ["Si", 0.5003, 0.5006, 0.0812], ["Si", 0.7444, 0.7501, 0.0819], ["Si", 0.1313, 0.3702, 0.0362], ["Si", 0.3866, 0.134, 0.0422], ["Si", 0.1251, 0.8735, 0.0508], ["Si", 0.3755, 0.6354, 0.04], ["Si", 0.6284, 0.3706, 0.0399], ["Si", 0.8785, 0.1166, 0.0388], ["Si", 0.621, 0.8837, 0.04], ["Si", 0.8722, 0.6187, 0.042], ["Si", 0.0458, 0.198, 0.9979], ["Si", 0.2497, 0.9997, 0.012], ["Si", 0.0181, 0.7395, 0.0086], ["Si", 0.2255, 0.5393, 0.9996], ["Si", 0.5374, 0.2222, 0.9957], ["Si", 0.7381, 0.007, 0.9903], ["Si", 0.4527, 0.803, 0.9994], ["Si", 0.7559, 0.4891, 0.9973], ["O", 0.864, 0.1137, 0.8192], ["O", 0.7891, 0.6454, 0.6549], ["O", 0.05, 0.2418, 0.606], ["O", 0.9827, 0.7157, 0.5016], ["P", 0.8644, 0.7262, 0.684], ["O", 0.9503, 0.4754, 0.814], ["O", 0.6606, 0.5016, 0.601], ["O", 0.5851, 0.8638, 0.7396], ["P", 0.156, 0.8296, 0.8724], ["O", 0.6194, 0.1145, 0.4228], ["O", 0.9678, 0.8216, 0.9712], ["O", 0.5973, 0.0845, 0.5443], ["O", 0.7804, 0.9777, 0.8837], ["O", 0.0329, 0.321, 0.7021], ["Ta", 0.4951, 0.3141, 0.893], ["O", 0.988, 0.1178, 0.6796], ["O", 0.605, 0.6745, 0.88], ["Ta", 0.798, 0.7842, 0.515], ["Ta", 0.2585, 0.9198, 0.5667], ["P", 0.136, 0.677, 0.6818], ["Ta", 0.9413, 0.8892, 0.6024], ["O", 0.7461, 0.6735, 0.5517], ["Ta", 0.8904, 0.3141, 0.9173], ["O", 0.43, 0.9246, 0.5405], ["Ta", 0.1229, 0.135, 0.4867], ["O", 0.8563, 0.0405, 0.9578], ["O", 0.8767, 0.793, 0.8078], ["O", 0.1267, 0.4906, 0.8644], ["O", 0.0266, 0.9653, 0.795], ["O", 0.6502, 0.2072, 0.803], ["O", 0.0005, 0.3012, 0.8674], ["O", 0.7909, 0.2314, 0.5499], ["O", 0.6184, 0.4736, 0.7878], ["P", 0.5585, 0.4181, 0.6164], ["O", 0.5286, 0.2694, 0.7247], ["Ta", 0.835, 0.5688, 0.5972], ["O", 0.714, 0.8779, 0.9579], ["O", 0.4676, 0.3803, 0.833], ["O", 0.3994, 0.403, 0.4335], ["Ta", 0.6599, 0.7187, 0.9321], ["O", 0.2775, 0.5272, 0.9522], ["O", 0.4727, 0.9105, 0.6766], ["P", 0.4515, 0.0195, 0.6436], ["O", 0.9417, 0.7084, 0.5964], ["O", 0.1508, 0.0912, 0.9881], ["P", 0.0509, 0.1852, 0.7147], ["O", 0.8282, 0.9815, 0.7556], ["O", 0.3137, 0.3537, 0.6905], ["O", 0.9962, 0.6513, 0.6907], ["O", 0.7706, 0.2234, 0.8905], ["O", 0.3774, 0.6099, 0.7754], ["O", 0.9805, 0.85, 0.4415], ["O", 0.7602, 0.2719, 0.4672], ["O", 0.1856, 0.1547, 0.7221], ["Ta", 0.9524, 0.2859, 0.6452], ["O", 0.5457, 0.1558, 0.8738], ["Ta", 0.5526, 0.5553, 0.8391], ["O", 0.3339, 0.3747, 0.8954], ["O", 0.6619, 0.9521, 0.8157], ["O", 0.9651, 0.0665, 0.4694], ["P", 0.0156, 0.8073, 0.7916], ["Ta", 0.3672, 0.2035, 0.7235], ["O", 0.7635, 0.7345, 0.4605], ["O", 0.1531, 0.0547, 0.4336], ["O", 0.9119, 0.4804, 0.8934], ["O", 0.4997, 0.7574, 0.9544], ["P", 0.464, 0.9084, 0.7247], ["O", 0.1938, 0.5638, 0.6584], ["O", 0.042, 0.8911, 0.8937], ["O", 0.0659, 0.6283, 0.4356], ["Ta", 0.8727, 0.3381, 0.5085], ["O", 0.1973, 0.6566, 0.7274], ["Ta", 0.7067, 0.148, 0.5916], ["O", 0.1907, 0.7843, 0.4647], ["P", 0.993, 0.4397, 0.8548], ["P", 0.3395, 0.6677, 0.737], ["O", 0.501, 0.2865, 0.9514], ["Ta", 0.7194, 0.8251, 0.7819], ["O", 0.9312, 0.4422, 0.4623], ["O", 0.3418, 0.9018, 0.9879], ["O", 0.5746, 0.0433, 0.6246], ["O", 0.3841, 0.8909, 0.4297], ["O", 0.1957, 0.0272, 0.5234], ["O", 0.0129, 0.2455, 0.9511], ["O", 0.4184, 0.0295, 0.7407], ["O", 0.6315, 0.1128, 0.9818], ["O", 0.3988, 0.1287, 0.6659], ["O", 0.1125, 0.6348, 0.9917], ["O", 0.8066, 0.744, 0.7255], ["Ta", 0.8886, 0.895, 0.9245], ["O", 0.1908, 0.7105, 0.8968], ["O", 0.2416, 0.2516, 0.4674], ["O", 0.5041, 0.0201, 0.4767], ["O", 0.8674, 0.4679, 0.5475], ["O", 0.3908, 0.5937, 0.8587], ["O", 0.6467, 0.8815, 0.5154], ["O", 0.5747, 0.2879, 0.601], ["O", 0.8994, 0.846, 0.6616], ["O", 0.3599, 0.8125, 0.7351], ["O", 0.6316, 0.6978, 0.8041], ["Ta", 0.7037, 0.0951, 0.8514], ["O", 0.9815, 0.1607, 0.7568], ["O", 0.4224, 0.4636, 0.6042], ["O", 0.8168, 0.3918, 0.9646], ["O", 0.3545, 0.9633, 0.6161], ["O", 0.3661, 0.2536, 0.7772], ["O", 0.7884, 0.2345, 0.6353], ["O", 0.9243, 0.4561, 0.6286], ["O", 0.6081, 0.4453, 0.8853], ["O", 0.4052, 0.617, 0.6976], ["O", 0.0973, 0.9484, 0.5966], ["P", 0.5429, 0.9788, 0.5196], ["O", 0.0237, 0.261, 0.513], ["Ta", 0.3584, 0.4854, 0.6606], ["Ta", 0.2639, 0.5419, 0.8942], ["Ta", 0.544, 0.319, 0.7827], ["O", 0.8968, 0.8939, 0.5449], ["O", 0.2573, 0.9127, 0.8634], ["O", 0.5395, 0.4364, 0.6633], ["O", 0.8154, 0.0157, 0.6034], ["P", 0.9183, 0.0516, 0.7817], ["O", 0.8232, 0.739, 0.91], ["P", 0.0528, 0.7442, 0.4629], ["O", 0.2367, 0.7658, 0.5586], ["O", 0.6808, 0.5864, 0.9678], ["O", 0.1657, 0.7962, 0.664], ["O", 0.0955, 0.7706, 0.8311], ["O", 0.5935, 0.5943, 0.4318]]}, "definitions": "The barrier for holes is the channel's valence edge less the insulator's, and that for electrons is the insulator's conduction edge less the channel's. By our own rule, the glass's valence edge passes over one filled level for every 20 anions, which in oxides usually puts it 0.2 to 0.7 eV under the highest, and with nitrogen can put it further. Its conduction edge passes over up to as many empty levels that are spread over fewer than ten atoms.", "run_times": ["r²SCAN and HSE06 on the channel's crystal in our DFT code (8 atoms): 26 s on 16 vCPUs (Intel Xeon).", "melt, quench and vibrations of the glass with PET-MAD, 6 runs (105 atoms): 2,458 to 2,575 s each on 4 vCPUs (AMD EPYC).", "r²SCAN relaxation of the glass in our DFT code, 6 runs (105 atoms): 384 to 1,016 s each on 16 vCPUs (AMD EPYC, Intel Xeon).", "levels of the glass in our DFT code, once with HSE06 and twice with dielectric-dependent PBE0, 6 runs (105 atoms): 274 to 601 s each on 16 vCPUs (AMD EPYC, Intel Xeon).", "melt and quench of the insulator on the channel with PET-MAD, 10 runs (216 atoms): 609 to 1,135 s each on 16 vCPUs (AMD EPYC, Intel Xeon).", "r²SCAN relaxation of the stack in our DFT code, 10 runs (216 atoms): 138 to 379 s each on 16 vCPUs (AMD EPYC, Intel Xeon)."]}